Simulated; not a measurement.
{"formula": "Mg3H5F", "space_group": "P2/m", "property": "orbital make-up of the electronic states", "method": {"name": "r²SCAN, with Löwdin's projections of the states", "program": "our DFT code", "known_error": "In our tests on 61 crystals, our DFT code and VASP agreed within 0.05 eV on a centre and 1 point on a share nine times in ten, but another choice of orbitals often changes a share by 10 to 60% of itself, and typically moves a centre by 0.1 eV, or by 0.3 for an early metal's d and 0.7 for a metal's p."}, "notes": ["Our DFT code projects the states on free atoms' orbitals, made orthogonal by Löwdin's method, and our own script averages over energy, so counts and shares are approximate.", "A shell's centre is the mean energy of the middle 80% of its filled states, over all its element's atoms, and its marks are the means around their 10% and 90% points. Its count includes its share of the bonds, so a formally empty shell has one too.", "What a shell has below the lowest energy that is counted, as in the 2s bands of N, O and F, is left out, so its count can be short.", "Energies are from the valence-band top, and states are counted down to −12 eV. A shell may have gaps between its marks, so its centre is a mean and needn't be a level. Weight in a distant band can pull a mark far out, and the centre too.", "The shares of the highest filled and the lowest empty state are means over any states that are degenerate with them. Those within 0.3 eV can differ, since a flatter band nearby can outweigh that state.", "The remaining notes are on the crystal's structure and ground state.", "The gap in r²SCAN is typically 20 to 30% too narrow, by our tests."], "caution": "Some of these results are doubtful; see the notes after them.", "values": {"filled_shells": {"H 1s": {"electrons_per_atom": 1.7, "centre_eV": -1.7, "lower_mark_eV": -4.4, "upper_mark_eV": -0.4}, "F 2p": {"electrons_per_atom": 5.9, "centre_eV": -4.9, "lower_mark_eV": -5.8, "upper_mark_eV": -3.5}}, "shares_within_0.3_eV_of_the_valence_band_top_percent": {"H 1s": 95, "F 2p": 1, "the rest": 4}, "shares_within_0.3_eV_of_the_conduction_band_bottom_percent": {"H 1s": 4, "the rest": 96}, "shares_of_the_highest_filled_state_percent": {"H 1s": 95, "F 2p": 1, "the rest": 4}, "shares_of_the_lowest_empty_state_percent": {"H 1s": 4, "the rest": 96}}, "structure": {"cell": {"a": 4.519, "b": 3.006, "c": 13.54, "beta": 90.68}, "sites": [["Mg", "1a", 0, 0, 0], ["Mg", "1h", 0.5, 0.5, 0.5], ["Mg", "2m", 0.0069, 0, 0.6653], ["Mg", "2n", 0.494, 0.5, 0.8355], ["H", "2m", 0.2977, 0, 0.4371], ["H", "2m", 0.3024, 0, 0.7694], ["H", "2m", 0.3134, 0, 0.0982], ["H", "2n", 0.1879, 0.5, 0.9338], ["H", "2n", 0.2035, 0.5, 0.6018], ["F", "2n", 0.1983, 0.5, 0.2677]], "relaxed_in": "r²SCAN", "starting_structure": "a calculated one from the Alexandria database"}, "ground_state": {"method": "r²SCAN", "program": "our DFT code", "energy_above_hull_meV_per_atom": 11, "magnetic_order": "none"}, "notes_on_the_results": {"notes": ["The rest of the states lies in shells that aren't named, such as most elements' outer s, or in no orbital, as between the atoms. At the conduction-band bottom it is so large that the named shells are a poor description. Most metals' empty p shells aren't projected on, so their neighbours' counts and shares take in part of that weight."]}, "run_times": {"this_property": ["Our DFT code, r²SCAN single point with density of states (18 atoms, 144 k-points, 864-point k-mesh for the density of states): 9 s on 16 vCPUs (AMD EPYC)."]}}